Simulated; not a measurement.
{"material": "P2₁/m MoTe₂(001) on Im-3m Nb(110)", "family": "joints between two conductors", "design": {"substrate": "Nb", "film": "MoTe2 P2_1/m", "fit": 1}, "method": "One abrupt interface between two stoichiometric slabs in vacuum, at 0 K, with the film strained to the substrate. Indices are on the axes of each space group's standard setting. Each crystal was relaxed beforehand in r²SCAN+rVV10 in VASP. The learned potential PET-MAD ranked its faces and endings, and with D3 chose the arrangement, and but for magnetic metals and some other magnets set the film's thinning and inner displacements and each slab's far face, which DFT holds as they are. r²SCAN+rVV10 in our DFT code (PAW, 480 eV, dipole correction) relaxed up to 6 Å on each side of the interface, and the same atoms of each slab alone, for up to three pairs of endings. The values are those of the pair with the highest work of separation less the cost of its two cuts, which is the potential's less what the bare slabs gain in DFT.", "check_against_measurements": {"summary": "The works were compared with published values for 30 pairs. The 6 pairs of solid elements, whose values rest on estimated surface energies, were 0.27 J/m² off (root mean square), but the 24 of a metal on a carbide, nitride or boride, mostly measured as liquid drops and then raised by 28% (the median by which the solid metals' calculated surface energies exceed their liquids' measured surface tensions), were 1.3 J/m² too high on average, and their differences hardly beat predicting none (1.15 against 1.26 J/m²). The work functions of 41 faces, nearly all of elements, were 0.31 eV off, and 0.11 eV too low on average. Works between other compounds, and the distance, are unchecked. About a fifth of the library was added after this comparison: most of its magnets, ordered alloys and semimetals, every crystal of over 24 atoms, and those with Pr, Nd or a noble gas.", "properties": {"work of separation": {"bar": "missed, with an error in a change of 1.18 J/m², against a bar of 0.45 and 1.44 for predicting no change", "least_change_taken_as_resolved": "1.45 J/m²"}, "contact potential": {"bar": "missed, with an error in a change of 0.41 eV, against a bar of 0.30 and 0.82 for predicting no change", "least_change_taken_as_resolved": "0.45 eV"}}}, "warnings": ["Nothing tests how far the two crystals would react in time, or whether this interface could be grown. Other faces, endings or oxygen contents can give very different values."], "caution": "Some of these results are doubtful; see the notes after them.", "substrate": {"formula": "Nb", "space_group": "Im-3m", "lattice_lengths_A": [3.294, 3.294, 3.294], "face": "(110)", "cells_in_the_ending": 1, "outer_planes_before_relaxing": "Nb, Nb at 2.3 Å", "bare_work_function_eV": 4.71}, "film": {"formula": "MoTe2", "space_group": "P2_1/m", "lattice_lengths_A": [6.331, 3.497, 14.167], "face": "(001)", "cells_in_the_ending": 1, "outer_planes_before_relaxing": "Te, Te at 0.6 Å, Mo₂ at 2.1 Å", "on_the_relaxed_bare_face": "each element's outermost atom lies at a depth of 0.0 Å for Te and 1.9 Å for Mo", "note": "The lattice lengths are the unstrained crystal's, and the bare levels the strained film's.", "bare_work_function_eV": 4.78}, "fit": "3 cells of MoTe₂(001) on 9 of Nb(110), with [110] along [3-3-1], in 69.1 Å² and 81 atoms; the film is strained by +4.8% and −0.8% in the plane and −2.9% along its normal", "values": {"work_of_separation_J_per_m2": 1.8, "shortest_distance_across_A": 2.71, "contact_potential_eV": 0.07}, "standard_errors": {"contact_potential_eV": 0.01}, "definitions": {"work_of_separation_J_per_m2": "The energy to part the interface into two relaxed slabs, with the film still strained.", "shortest_distance_across_A": "The shortest distance between an atom of the substrate and one of the film.", "contact_potential_eV": "The film's work function less the substrate's, on the bare faces that join.", "standard_errors": "Rough allowances for tied endings, a field in a slab, charge in r²SCAN's bands or a semimetal's gap on the k-mesh. They aren't statistical, and leave out the method's own error."}, "search": ["the learned potential PET-MAD, with D3's dispersion, relaxed 32 placings of 2 pairs of endings, and has a work of separation of 1.97 J/m² for this one", "MoTe₂ ends, before relaxing and in one cell of its face, in Te, Te at 0.6 Å, Mo₂ at 2.1 Å"], "other_endings": ["in the same DFT with MoTe₂ ending in another arrangement of the same planes, which ranks 0.01 J/m² behind: contact potential +0.05 eV and work of separation 1.80 J/m², with a bare work function of 4.76 eV for MoTe₂ and Te–Nb nearest across (its joined cell's furthest atom, of Te, moved 0.38 Å)", "another pair of endings ties with the first, in this ranking or in the potential's alone, so its values could have come first"], "bonding": "shortest distance across 2.71 Å (Te–Nb, the film's atom first); contacts within 1.17 times their covalent radii and 0.7 Å of both atoms' shortest: Te–Nb 23.2 per nm² at 2.71–3.33 Å", "structure": {"cell_A": [[-6.657, 2.69, 0.0], [-5.706, -8.069, 0.0], [0.0, 0.0, 35.84]], "symbols": "Nb Nb Nb Nb Nb Nb Nb Nb Nb Nb Nb Nb Nb Nb Nb Nb Nb Nb Nb Nb Nb Nb Nb Nb Nb Nb Nb Nb Nb Nb Nb Nb Nb Nb Nb Nb Nb Nb Nb Nb Nb Nb Nb Nb Nb Te Te Mo Mo Te Te Te Te Mo Mo Te Te Te Te Mo Mo Te Te Te Te Mo Mo Te Te Te Te Mo Mo Te Te Te Te Mo Mo Te Te", "substrate_atoms": 45, "positions_from_the_learned_potential_A": [[-9.51, -5.38, 6.8], [-8.56, -4.04, 9.02], [-9.51, -5.38, 11.37], [-8.57, -4.08, 13.65], [-9.49, -5.37, 16.1], [-6.66, -5.38, 6.8], [-5.71, -4.04, 9.02], [-6.66, -5.38, 11.37], [-5.67, -3.99, 13.64], [-6.54, -5.31, 15.76], [-7.61, -2.69, 6.8], [-6.66, -1.35, 9.02], [-7.61, -2.69, 11.37], [-6.64, -1.3, 13.65], [-7.61, -2.7, 15.78], [-10.46, -2.69, 6.8], [-2.86, -4.04, 9.02], [-3.8, -5.38, 11.37], [-2.9, -4.07, 13.63], [-3.8, -5.35, 16.13], [-4.76, -2.69, 6.8], [-3.81, -1.35, 9.02], [-4.75, -2.69, 11.37], [-3.82, -1.31, 13.74], [-4.78, -2.68, 16.15], [-5.71, -0.0, 6.8], [-4.76, 1.34, 9.02], [-5.71, -0.0, 11.37], [-4.74, 1.35, 13.79], [-5.69, 0.04, 16.03], [-8.56, -0.0, 6.8], [-0.95, -1.35, 9.02], [-1.9, -2.69, 11.37], [-0.95, -1.31, 13.74], [-2.02, -2.78, 15.72], [-2.86, -0.0, 6.8], [-7.61, -6.73, 9.02], [-2.85, -0.0, 11.37], [-7.6, -6.76, 13.76], [-2.88, -0.03, 16.2], [-6.66, 2.69, 6.8], [-4.76, -6.73, 9.02], [0.0, 0.0, 11.37], [-11.39, -4.06, 13.75], [-12.27, -5.35, 16.14], [-3.93, -2.27, 29.04], [-0.9, -0.02, 28.46], [-4.75, -0.53, 27.12], [-2.29, -1.96, 26.93], [-6.15, -2.47, 25.63], [-3.11, -0.21, 25.01], [-6.79, -0.72, 22.29], [-3.47, -1.98, 21.7], [-5.95, -2.42, 20.39], [-2.08, -0.15, 20.04], [-4.57, -0.58, 18.64], [-7.81, 0.86, 18.1], [-10.27, -3.17, 29.04], [-7.24, -0.91, 28.46], [-4.43, -4.12, 27.12], [-8.63, -2.85, 26.93], [-5.83, -6.06, 25.63], [-2.79, -3.8, 25.01], [-6.48, -4.27, 22.28], [-9.79, -2.88, 21.6], [-5.69, -5.83, 20.25], [-8.45, -0.76, 20.19], [-4.21, -4.0, 18.77], [-7.75, -2.75, 18.5], [-4.25, 1.32, 29.04], [-6.92, -4.5, 28.46], [-10.77, -5.01, 27.12], [-8.31, -6.44, 26.93], [-6.47, 1.12, 25.63], [-9.13, -4.7, 25.01], [-6.06, -7.88, 22.04], [-3.8, 1.39, 21.68], [-6.24, 0.94, 20.27], [-8.17, -4.78, 20.25], [-10.69, -4.97, 18.77], [-7.4, -6.29, 18.14]], "relaxed_positions_A": [[-9.51, -5.38, 6.8], [-8.56, -4.04, 9.02], [-9.51, -5.38, 11.37], [-8.56, -4.08, 13.63], [-9.47, -5.38, 16.08], [-6.66, -5.38, 6.8], [-5.71, -4.04, 9.02], [-6.66, -5.38, 11.37], [-5.68, -4.0, 13.6], [-6.54, -5.28, 15.78], [-7.61, -2.69, 6.8], [-6.66, -1.35, 9.02], [-7.61, -2.69, 11.37], [-6.64, -1.29, 13.62], [-7.61, -2.69, 15.81], [-10.46, -2.69, 6.8], [-2.86, -4.04, 9.02], [-3.8, -5.38, 11.37], [-2.89, -4.05, 13.59], [-3.78, -5.36, 16.04], [-4.76, -2.69, 6.8], [-3.81, -1.35, 9.02], [-4.75, -2.69, 11.37], [-3.82, -1.31, 13.73], [-4.81, -2.67, 16.11], [-5.71, -0.0, 6.8], [-4.76, 1.34, 9.02], [-5.71, 0.0, 11.37], [-4.74, 1.35, 13.75], [-5.68, 0.06, 16.02], [-8.56, -0.0, 6.8], [-0.95, -1.35, 9.02], [-1.9, -2.69, 11.37], [-0.95, -1.31, 13.71], [-1.99, -2.79, 15.74], [-2.86, -0.0, 6.8], [-7.61, -6.73, 9.02], [-2.85, 0.0, 11.37], [-7.59, -6.75, 13.72], [-2.88, -0.03, 16.16], [-6.66, 2.69, 6.8], [-4.76, -6.73, 9.02], [0.0, 0.0, 11.37], [-11.39, -4.06, 13.73], [-12.26, -5.32, 16.13], [-3.89, -2.28, 29.11], [-0.85, -0.03, 28.53], [-4.7, -0.55, 27.19], [-2.25, -1.97, 27.0], [-6.11, -2.49, 25.7], [-3.06, -0.23, 25.08], [-6.8, -0.73, 22.31], [-3.49, -2.0, 21.72], [-5.95, -2.45, 20.39], [-2.09, -0.14, 20.09], [-4.58, -0.53, 18.65], [-7.81, 0.89, 18.12], [-10.23, -3.18, 29.11], [-7.19, -0.93, 28.53], [-4.38, -4.13, 27.19], [-8.59, -2.87, 27.0], [-5.79, -6.07, 25.7], [-2.74, -3.82, 25.08], [-6.49, -4.3, 22.29], [-9.77, -2.88, 21.6], [-5.66, -5.81, 20.24], [-8.45, -0.73, 20.21], [-4.23, -3.97, 18.73], [-7.78, -2.75, 18.54], [-4.2, 1.3, 29.11], [-6.88, -4.51, 28.53], [-10.72, -5.03, 27.19], [-8.27, -6.46, 27.0], [-6.42, 1.1, 25.7], [-9.08, -4.71, 25.08], [-6.02, -7.86, 22.05], [-3.82, 1.4, 21.72], [-6.25, 0.94, 20.3], [-8.2, -4.81, 20.27], [-10.7, -4.97, 18.75], [-7.41, -6.3, 18.17]], "largest_force_eV_per_A": 0.07}, "notes_on_the_results": {"warnings": ["MoTe₂ has few states at its Fermi level, which its faces, strain or doping can therefore move, and it's calculated without spin–orbit coupling.", "In the joined cell, through much of the slab of MoTe₂, some distances between neighbours have changed by about 0.3 Å beyond any strain, so it may no longer have the structure that is named."]}, "run_times": ["structure search with the learned potential PET-MAD and D3 (81 atoms): 105 s on 16 vCPUs (AMD EPYC).", "r²SCAN+rVV10 relaxation of a slab in our DFT code, 5 runs (36 to 81 atoms): 37 to 92 s each on 16 vCPUs (AMD EPYC, Intel Xeon).", "r²SCAN+rVV10 single point of a slab in our DFT code, 2 runs (81 atoms): 173 to 218 s each on 60 vCPUs (Intel Xeon).", "r²SCAN+rVV10 single point of a slab in our DFT code, 3 runs (36 to 45 atoms): 58 to 102 s each on 16 vCPUs (AMD EPYC, Intel Xeon)."]}